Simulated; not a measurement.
{"formula": "Ba2GdCu3O7", "space_group": "Pmmm", "property": "electric field gradients and quadrupole couplings", "method": {"name": "r²SCAN", "program": "dft", "known_error": "In our tests on 74 crystals, none a known magnet or with a U, 83 quadrupole couplings lay typically 10% from the measured ones, but small ones can be far off, and in four salts with nearly degenerate d orbitals Fe's Mössbauer splittings were mostly 1.6 to 3 times too large."}, "notes": ["The gradients are for atoms at rest. Vzz is the tensor's principal value of largest size. A coupling is the size of eQVzz/h, for the isotope's tabulated quadrupole moment Q (Stone, IAEA, INDC(NDS)-0833, 2021). A site's number counts its element's sites in the structure's order.", "Spin–orbit coupling is left out, which can move the gradients at and beside Gd. In our tests it moved some heavy elements' by next to nothing, and Bi's in Bi₂Se₃ by over half.", "The gradient at Gd is less sure than the known error says: in our tests on three metals, Gd's was 0.4 to 1.6 times the measured one.", "The gradients are those of the magnetic state, whose order, uneven filling of the orbitals or slight distortion can give a site a gradient or an asymmetry that the structure's symmetry forbids. Where it makes a site's atoms differ, the largest is given. An NQR line leaves out the hyperfine field of that order, which would split it.", "The remaining notes are on the crystal's structure and ground state.", "Without a U, r²SCAN can turn an insulating oxide or halide with moments into a metal.", "r²SCAN can give a metal moments that are too large, or that the real one lacks, and can choose the wrong order."], "caution": "Some of these results are doubtful; see the notes after them.", "structure": {"cell": {"a": 3.838, "b": 3.88, "c": 11.662}, "sites": [["Ba", "2q", 0, 0, 0.3187], ["Gd", "1a", 0, 0, 0], ["Cu", "1h", 0.5, 0.5, 0.5], ["Cu", "2t", 0.5, 0.5, 0.1479], ["O", "1d", 0.5, 0, 0.5], ["O", "2r", 0, 0.5, 0.1254], ["O", "2s", 0.5, 0, 0.1253], ["O", "2t", 0.5, 0.5, 0.3416]], "relaxed_in": "r²SCAN", "starting_structure": "a calculated one from the Materials Project"}, "values": {"sites": {"Ba": {"Vzz_1e21_V_per_m2": -10.3, "asymmetry": 0.94, "isotope": "137Ba", "quadrupole_coupling_size_MHz": 58.7, "highest_NQR_line_MHz": 33.4}, "Gd": {"Vzz_1e21_V_per_m2": -6.48, "asymmetry": 0.51, "isotope": "155Gd", "quadrupole_coupling_size_MHz": 199, "highest_NQR_line_MHz": 104}, "Cu1": {"Vzz_1e21_V_per_m2": 6.91, "asymmetry": 0.64, "Vzz_axis": "along b (towards a neighbouring O)", "isotope": "63Cu", "quadrupole_coupling_size_MHz": 36.8, "highest_NQR_line_MHz": 19.6}, "Cu2": {"Vzz_1e21_V_per_m2": -8.36, "asymmetry": 0.01, "Vzz_axis": "along c", "isotope": "63Cu", "quadrupole_coupling_size_MHz": 44.4, "highest_NQR_line_MHz": 22.2}, "O1": {"Vzz_1e21_V_per_m2": 18.9, "asymmetry": 0.42, "isotope": "17O", "quadrupole_coupling_size_MHz": 11.7, "highest_NQR_line_MHz": 3.39}, "O2": {"Vzz_1e21_V_per_m2": 11.9, "asymmetry": 0.26, "isotope": "17O", "quadrupole_coupling_size_MHz": 7.37, "highest_NQR_line_MHz": 2.18}, "O3": {"Vzz_1e21_V_per_m2": 12.0, "asymmetry": 0.25, "isotope": "17O", "quadrupole_coupling_size_MHz": 7.44, "highest_NQR_line_MHz": 2.21}, "O4": {"Vzz_1e21_V_per_m2": 12.8, "asymmetry": 0.29, "isotope": "17O", "quadrupole_coupling_size_MHz": 7.95, "highest_NQR_line_MHz": 2.34}}}, "ground_state": {"method": "r²SCAN", "program": "dft", "energy_above_hull_meV_per_atom": 6, "magnetic_order": "antiferromagnetic"}, "notes_on_the_results": {"notes": ["By Löwdin's projections, Cu1's d orbitals hold 9.26 electrons, and dxy + dx²−y² − (dxz + dyz)/2 − dz² is +0.23, with z along the axis of Vzz; Cu2's d orbitals hold 9.31 electrons, and dxy + dx²−y² − (dxz + dyz)/2 − dz² is −0.46, with z along the axis of Vzz. These counts move charge from anions to cations, so they compare only between sites with like neighbours, and to about 0.03 electron. A positive imbalance makes Vzz more positive, but uneven p orbitals, which aren't counted, often outweigh it.", "At Ba, Gd, O1, O2, O3 and O4, a coarser mesh of k-points may change the gradient by up to a quarter, or by 0.04 × 10²¹ V/m² where it is small.", "Where the asymmetry is near 1, Vzz's sign and axis say little."]}, "run_times": {"this_property": ["r²SCAN single point with electric field gradients, 2 runs (26 atoms, spin-polarised): 1.7 min (144 k-points) and 2.9 min (384 k-points) on 16 vCPUs (AMD EPYC).", "r²SCAN single point (26 atoms, 243 k-points, spin-polarised): 1.9 min on 16 vCPUs (AMD EPYC).", "Together these used 1.8 vCPU-hours."]}}